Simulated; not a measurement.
{"material": "amorphous Si oxynitride with 17% N", "nominal_atomic_percent": {"N": 11.02, "O": 53.81, "Si": 35.17}, "how_its_cells_were_made": "The learned potential PET-MAD-S 1.6 cooled 6 melts of about 100 atoms (starting temperature 3800 to 4500 K) at 84 to 99 K/ps, with its pressure corrected to DFT's, to 45% of their starting temperature, and then to 300 K in a few ps. VASP, in r²SCAN+rVV10 without spin, then relaxed each glass's atoms and volume at 0 K. Springs kept the hot anions from pairing. So fast a quench leaves more disorder than a real glass has, and the composition may really crystallise or unmix.", "cell": "Number 3 of 6. One cell's values scatter about the glass's.", "atoms_in_the_cell": {"N": 12, "O": 56, "Si": 37}, "structure": {"method": "A learned potential's quench, last relaxed in r²SCAN+rVV10 by our DFT code.", "cubic_cell_side_angstrom": 11.355, "positions_angstrom": {"N": [[3.56, 6.63, 10.45], [3.68, 2.84, 9.3], [6.54, 3.53, 2.31], [0.99, 7.92, 0.06], [1.74, 7.3, 6.05], [5.51, 5.09, 9.41], [1.14, 7.03, 9.12], [5.69, 6.76, 0.95], [9.52, 4.42, 6.48], [8.61, 6.89, 1.29], [4.43, 4.2, 0.37], [9.7, 7.98, 10.18]], "O": [[10.95, 1.05, 9.45], [2.74, 0.29, 8.79], [8.59, 9.56, 5.23], [10.91, 5.77, 4.63], [0.92, 7.71, 3.62], [10.26, 9.12, 1.12], [0.74, 5.19, 7.12], [5.96, 5.36, 4.12], [7.97, 5.06, 10.81], [10.38, 1.71, 7.09], [5.21, 7.64, 8.45], [1.42, 3.42, 2.45], [3.86, 9.0, 6.74], [5.25, 9.76, 4.49], [4.03, 7.56, 4.42], [9.79, 0.56, 0.47], [8.52, 11.16, 7.31], [7.83, 3.93, 8.57], [5.24, 2.83, 4.78], [8.84, 3.94, 3.96], [10.1, 6.24, 8.37], [9.22, 4.17, 1.46], [2.59, 2.89, 4.79], [10.61, 5.72, 11.15], [11.16, 9.97, 4.51], [7.86, 2.26, 6.51], [9.29, 10.76, 2.85], [1.18, 9.81, 2.16], [9.44, 0.65, 5.03], [6.57, 8.05, 3.03], [0.63, 2.01, 0.25], [3.97, 4.13, 2.97], [7.6, 6.64, 8.79], [3.81, 0.61, 4.54], [7.54, 8.94, 0.63], [6.52, 9.52, 7.05], [1.44, 2.24, 7.85], [6.26, 7.44, 5.57], [4.92, 10.23, 8.9], [3.79, 11.2, 11.18], [4.88, 1.62, 1.5], [3.27, 6.01, 7.82], [8.93, 8.54, 7.6], [6.13, 2.74, 10.81], [6.85, 4.82, 6.41], [2.03, 5.38, 4.11], [2.78, 9.18, 9.8], [8.55, 1.83, 2.4], [11.17, 1.28, 2.59], [2.38, 1.05, 1.87], [2.53, 9.61, 4.48], [4.04, 10.56, 2.32], [8.4, 6.29, 4.85], [0.64, 10.68, 11.17], [3.82, 1.75, 6.84], [10.77, 3.65, 8.77]], "Si": [[9.04, 8.33, 0.41], [8.26, 3.41, 2.52], [3.55, 10.61, 9.7], [7.22, 5.18, 9.41], [9.49, 5.09, 4.91], [9.03, 1.12, 6.52], [5.45, 3.93, 3.59], [11.21, 7.05, 10.36], [1.7, 6.41, 7.6], [4.4, 6.33, 8.95], [8.1, 9.68, 6.8], [9.01, 7.41, 8.73], [7.99, 3.8, 6.98], [0.45, 9.37, 0.76], [4.83, 3.58, 10.1], [9.13, 5.47, 0.51], [5.15, 9.1, 7.78], [2.48, 3.95, 3.56], [4.62, 5.86, 0.22], [3.88, 2.05, 5.29], [9.69, 0.77, 2.08], [10.61, 4.85, 7.7], [11.29, 2.16, 8.33], [5.56, 3.01, 0.97], [5.58, 8.17, 4.28], [6.88, 5.97, 5.28], [1.01, 6.47, 4.66], [1.0, 9.31, 3.66], [2.26, 7.74, 10.27], [1.07, 1.98, 1.81], [6.98, 7.58, 1.49], [11.18, 0.73, 10.99], [3.08, 8.25, 5.55], [3.77, 0.46, 1.3], [2.97, 1.84, 8.25], [9.61, 10.53, 4.41], [3.97, 10.54, 3.91]]}}, "density": {"method": "The volume that VASP's r²SCAN+rVV10 gave after the learned potential's quench.", "known_error": "It was 4% from the measured density (root mean square) in 45 oxide glasses and dense films.", "g_per_cm3": 2.39}, "thermal_conductivity": {"method": "Calculated by the harmonic theory of Allen and Feldman, in r²SCAN+rVV10 without spin, by our plane-wave PAW DFT code. That relaxed the cell's atoms again at its volume, to 0.003 eV/Å, and found its force constants by perturbation theory, at 500 eV and Γ. They were interpolated to 4×4×4 wavevectors, with the long-ranged forces of the Born charges. A mode's diffusivity sums its couplings to the others by the heat flux, and we gave that sum's delta function a Gaussian's standard deviation of 1.5 meV, which is four spacings of the lower half of the modes. The modes have Bose–Einstein statistics, and the structure is frozen at every temperature. Anharmonicity, the long free paths of sound waves, any electrons' heat and a film's interfaces are left out.", "known_error": "It usually reads low, and it failed its check on films. For about 55 bulk oxide glasses at room temperature, it gave a median 0.8 of the measured value, and 0.65 to 1.1 for eight in ten. About a quarter of those were measured as diffusivities, which we multiplied by our own heat capacities. For 19 oxide and nitride films the median was 0.8 too, but that range was 0.5 to 1.6, and it predicted the changes between one laboratory's films no better than assuming none. In–Zn and In–Ga–Zn oxides read 0.45 to 0.75, and no oxide of Hf or Zr could be checked. Other temperatures are nearly unchecked, and the cold values can be much lower still, as Si₃N₄'s was at 100 K.", "at_300_k_w_per_m_k": 1.03, "along_x_y_and_z_at_300_k_w_per_m_k": [1.0, 1.07, 1.02], "by_temperature_w_per_m_k": {"100 K": 0.483, "150 K": 0.691, "200 K": 0.839, "250 K": 0.947, "300 K": 1.03, "400 K": 1.14, "500 K": 1.21, "600 K": 1.26}}, "dielectric_response": {"method": "Perturbation theory in r²SCAN+rVV10 by our DFT code, on a shifted 2×2×2 mesh, with the ions' part from the harmonic modes at Γ. One soft mode can dominate that part in a cell.", "known_error": "These weren't themselves checked against measurements. In 356 oxide cells both constants were a median 2% above those of a method in VASP, whose static constant erred by about 25% against measured oxides. That one was 1.6 to 1.8 times too high for five of nine films with much La or Zr, and only 0.4 to 0.6 of the four highest measured constants, those of Nb₂O₅, SrTa₂O₆, LaLuO₃ and a bismuth borate.", "electronic_dielectric_constant": 2.43, "static_dielectric_constant": 4.6, "mean_born_charges_e": {"N": -2.01, "O": -1.68, "Si": 3.2}}, "run_times": ["r²SCAN+rVV10 relaxation, perturbation theory with a field and Allen–Feldman sums in our DFT code (105 atoms): 494 s on 16 vCPUs (AMD EPYC)."]}